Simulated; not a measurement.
{"material": "amorphous SiO₂/largely crystalline HfO₂ with an oxide layer of 50% Hg and 50% Sn", "family": "dipole layers between amorphous silica and largely crystalline hafnia", "design": {"dopant": "Hg", "codopant": "Sn", "share": 50}, "added_cations_1e14_per_cm2": {"Hg": 3.63, "Sn": 3.63}, "method": "Learned potentials made this structure. NEP89 quenched the two films, and PET-MAD relaxed them, and then, with every mass set to 25 u, melted the middle of the stack at 5000 K, held it at 3200 K for 4.5 ps, cooled it to 1400 K in 9 ps and then to 100 K, and relaxed it. r²SCAN at 500 eV (PAW, Γ point, dipole correction) then relaxed it for up to 12 steps, towards 0.12 eV/Å. Atoms tagged 0 stayed where the potentials put them, and those tagged 2 moved as one body. The undoped stacks' and crystalline oxides' values were calculated beforehand in the DFT code, with the same PAW files. A threshold shift is the vacuum step of a blank, which is the same stack with a layer of HfO₂, less this stack's.", "check_against_measurements": "This method missed its check: for six elements, differences between mean shifts were 0.32 V off, where 0.25 was allowed and predicting no change gives 0.44. That supports a large change's direction, and not its size. The other quantities are unchecked. No measured shift was compared for Hg. No measured shift was compared for Sn.", "limits": "There is no silicon channel, gate metal or fixed charge, and the layer was put at the interface by hand. The potentials have no explicit long-range electrostatics. PET-MAD's energies favour large dipoles more than r²SCAN's do, so it probably exaggerates differences between layers. The slab's free faces can set its gap. The melt's height is fixed by an assumed volume for each oxide, which the added thickness mostly repeats.", "note": "This is one small glass. Its step scatters from glass to glass by 0.6 to 1.2 V, depending on the layer, so only the mean of many is a prediction. A state's shares are as the DFT code divides it among the atoms, and another division would give other shares.", "zero_of_the_shifts": "The blank only adds HfO₂ to HfO₂, which should shift nothing, yet its vacuum step lies 0.26 ± 0.05 V from that of the stack with no layer, for an unknown cause. So the zero of these shifts is unsure by about that much, and those from the blank were mostly more negative than the measured ones.", "threshold_shift_of_all_cells_V": {"mean": -0.387, "standard_error": 0.074, "cells": 104, "mean_from_the_stack_with_no_layer": -0.126}, "r2SCAN": {"vacuum_step_hafnia_less_silica_eV": -1.179, "slab_gap_eV": 2.349, "highest_filled_state_shares": {"O": 0.88, "Si": 0.0, "Hf": 0.01, "Sn": 0.01, "Hg": 0.09}, "lowest_empty_state_shares": {"O": 0.56, "Si": 0.02, "Hf": 0.02, "Sn": 0.22, "Hg": 0.17}, "threshold_shift_V": -0.465, "largest_force_left_eV_per_angstrom": 0.078, "dopants": {"Hg": {"effective_coordination_number": 2.22, "oxygen_bond_angstrom": 2.018, "share_of_its_oxygens_on_Si": 0.25, "share_of_its_oxygens_on_Hf": 0.5}, "Sn": {"effective_coordination_number": 4.7, "oxygen_bond_angstrom": 2.011, "share_of_its_oxygens_on_Si": 0.31, "share_of_its_oxygens_on_Hf": 0.44}}, "Si_O_Si_bridges": 45, "oxygens_on_one_Si": 6, "O_O_bonds": 0}, "structure_from_the_learned_potentials": {"cell_angstrom": [10.5, 10.5, 29.0], "elements": "O Si Si O O Si Si O O Si O O Si O O O O O Si O O O O O O O O O Si O O Si O O O Si Si O O O Si O O O Si O O Si O O Si Si Si O Si O O O O Si O O Si Si Si O Si Si O O O O O O Hf O Hf Hf O O O O Hf Hf O Hf O O O O O O Hf Hf O O Hf Hf O O Hf O O Hf Hf O O O O Hf Hf O O Hf O O Hf O O O O O Hf O O Hf O Hf O Hf O O O O Hf O O O Hf O O O O Hf O O O Sn O O Sn Hg Hg O O Hg Hg O Sn O O O Sn O", "tags": "01110100000101101000111101010101000000001111011110100011100101011101100111221122212122111222121122112212222111121121112212121211122222121122112111111111111111111111", "positions_angstrom": [[0.079, 10.281, 7.563], [7.225, 0.248, 12.592], [7.476, 4.665, 11.416], [0.728, 3.657, 9.683], [1.404, 2.57, 7.359], [6.416, 3.653, 8.894], [5.028, 10.358, 6.927], [2.867, 2.865, 5.249], [10.083, 4.404, 7.582], [9.795, 4.608, 5.971], [2.537, 8.238, 8.331], [7.506, 3.656, 10.134], [1.362, 2.436, 5.737], [4.502, 9.504, 14.107], [4.327, 0.28, 10.682], [9.0, 10.304, 5.404], [8.988, 5.203, 11.652], [5.268, 10.115, 8.506], [1.043, 3.939, 8.159], [8.203, 4.44, 5.62], [8.802, 9.295, 9.438], [3.98, 5.633, 9.569], [0.424, 2.189, 11.841], [0.736, 8.751, 10.027], [4.459, 1.349, 6.623], [3.273, 6.598, 11.85], [0.972, 0.906, 5.347], [5.378, 7.992, 10.0], [0.024, 10.211, 5.925], [1.964, 4.368, 11.793], [4.045, 9.175, 6.394], [4.273, 1.931, 10.662], [6.815, 3.069, 7.403], [0.403, 8.743, 5.404], [2.076, 5.134, 7.764], [9.358, 0.05, 8.615], [3.682, 5.298, 7.986], [0.218, 3.483, 5.21], [10.279, 6.094, 5.521], [7.656, 1.917, 5.284], [5.464, 6.311, 9.887], [0.663, 6.49, 12.509], [7.173, 4.033, 12.876], [2.709, 2.225, 10.367], [0.621, 7.326, 6.144], [6.209, 5.312, 8.736], [4.506, 2.646, 12.104], [5.434, 9.693, 10.083], [6.62, 10.099, 11.17], [2.228, 7.192, 5.933], [1.848, 5.964, 11.505], [4.264, 2.882, 6.095], [7.805, 0.562, 6.149], [8.265, 0.832, 7.694], [9.78, 1.149, 11.354], [5.244, 2.659, 9.541], [6.312, 5.825, 11.203], [6.435, 10.212, 6.145], [4.238, 3.925, 7.352], [9.56, 6.547, 12.34], [4.31, 6.599, 7.232], [9.085, 7.704, 11.35], [3.308, 7.849, 6.942], [1.48, 3.075, 10.968], [1.207, 7.614, 8.999], [9.774, 1.169, 9.728], [7.058, 3.302, 5.832], [9.796, 8.954, 10.699], [1.348, 6.329, 9.987], [5.545, 3.432, 5.215], [0.199, 7.421, 7.729], [10.099, 10.116, 11.76], [9.71, 7.154, 20.104], [4.476, 1.947, 18.224], [4.183, 3.655, 22.264], [0.301, 3.658, 23.738], [5.929, 8.89, 19.658], [3.105, 7.049, 18.428], [5.598, 5.41, 21.781], [3.069, 5.405, 21.976], [2.743, 0.154, 23.786], [8.921, 7.304, 16.34], [6.847, 1.904, 23.364], [0.546, 5.364, 19.671], [8.32, 5.406, 21.976], [6.848, 8.904, 23.364], [1.692, 7.071, 19.923], [9.699, 0.184, 20.13], [7.262, 1.849, 18.075], [7.992, 7.154, 23.788], [5.552, 3.658, 23.736], [5.596, 1.908, 21.779], [3.137, 3.576, 18.589], [1.598, 8.903, 23.366], [7.002, 3.719, 19.744], [9.686, 3.596, 20.092], [1.598, 5.404, 23.366], [4.184, 7.155, 22.265], [3.308, 10.38, 16.327], [8.86, 6.866, 13.771], [1.597, 1.904, 23.364], [0.302, 0.158, 23.737], [7.733, 9.508, 13.459], [9.435, 3.655, 22.264], [9.434, 7.157, 22.264], [0.301, 7.16, 23.74], [0.347, 1.909, 21.78], [6.233, 7.541, 15.569], [10.487, 9.389, 14.414], [8.549, 7.22, 18.34], [5.88, 5.396, 19.646], [3.07, 8.904, 21.976], [4.545, 5.185, 18.036], [8.511, 3.566, 18.334], [7.993, 0.154, 23.787], [1.73, 0.16, 19.876], [8.456, 0.1, 18.428], [1.999, 1.935, 18.098], [2.742, 7.152, 23.789], [3.069, 1.907, 21.975], [9.619, 5.35, 18.224], [8.319, 8.906, 21.976], [3.203, 0.216, 18.426], [2.744, 3.654, 23.79], [1.713, 3.617, 20.003], [9.433, 0.156, 22.263], [4.469, 0.106, 20.088], [5.895, 1.887, 19.629], [3.776, 7.034, 16.375], [4.183, 0.156, 22.263], [5.551, 0.159, 23.737], [0.349, 5.41, 21.782], [8.32, 1.906, 21.974], [5.551, 7.158, 23.74], [0.662, 8.88, 19.688], [0.348, 8.908, 21.78], [7.0, 7.06, 19.84], [2.021, 5.309, 18.14], [6.848, 5.404, 23.366], [5.598, 8.908, 21.781], [4.443, 7.128, 19.988], [7.046, 5.521, 17.71], [7.994, 3.654, 23.788], [0.572, 1.867, 19.657], [5.231, 4.129, 15.174], [6.998, 0.146, 19.915], [6.376, 1.195, 13.676], [5.532, 5.786, 16.306], [2.161, 8.826, 18.209], [4.73, 9.051, 18.002], [8.722, 8.716, 14.987], [3.84, 8.066, 12.982], [1.564, 9.892, 15.431], [8.631, 3.615, 16.16], [8.345, 1.366, 12.081], [8.806, 5.302, 15.111], [8.43, 1.682, 15.552], [4.454, 3.701, 20.148], [4.685, 8.834, 15.962], [9.837, 8.958, 18.221], [8.271, 10.283, 16.229], [9.743, 1.877, 18.128], [5.678, 3.036, 13.589], [7.327, 8.875, 18.19]]}, "structure_after_r2SCAN": {"cell_angstrom": [10.5, 10.5, 29.0], "elements": "O Si Si O O Si Si O O Si O O Si O O O O O Si O O O O O O O O O Si O O Si O O O Si Si O O O Si O O O Si O O Si O O Si Si Si O Si O O O O Si O O Si Si Si O Si Si O O O O O O Hf O Hf Hf O O O O Hf Hf O Hf O O O O O O Hf Hf O O Hf Hf O O Hf O O Hf Hf O O O O Hf Hf O O Hf O O Hf O O O O O Hf O O Hf O Hf O Hf O O O O Hf O O O Hf O O O O Hf O O O Sn O O Sn Hg Hg O O Hg Hg O Sn O O O Sn O", "tags": "01110100000101101000111101010101000000001111011110100011100101011101100111221122212122111222121122112212222111121121112212121211122222121122112111111111111111111111", "positions_angstrom": [[0.079, 10.281, 7.563], [7.206, 0.034, 12.552], [7.417, 4.559, 11.389], [0.72, 3.621, 9.672], [1.404, 2.57, 7.359], [6.335, 3.585, 8.881], [5.028, 10.358, 6.927], [2.867, 2.865, 5.249], [10.083, 4.404, 7.582], [9.795, 4.608, 5.971], [2.537, 8.238, 8.331], [7.388, 3.521, 10.138], [1.362, 2.436, 5.737], [4.714, 9.261, 14.202], [4.297, 0.177, 10.677], [9.0, 10.304, 5.404], [8.936, 5.096, 11.496], [5.268, 10.115, 8.506], [1.043, 3.939, 8.159], [8.203, 4.44, 5.62], [8.84, 9.274, 9.445], [3.96, 5.592, 9.572], [0.365, 2.174, 11.85], [0.757, 8.705, 10.05], [4.459, 1.349, 6.623], [3.169, 6.63, 11.806], [0.972, 0.906, 5.347], [5.354, 7.92, 9.962], [0.024, 10.211, 5.925], [1.991, 4.305, 11.752], [4.045, 9.175, 6.394], [4.211, 1.825, 10.606], [6.815, 3.069, 7.403], [0.403, 8.743, 5.404], [2.076, 5.134, 7.764], [9.358, 0.05, 8.615], [3.682, 5.298, 7.986], [0.218, 3.483, 5.21], [10.279, 6.094, 5.521], [7.656, 1.917, 5.284], [5.45, 6.246, 9.89], [0.579, 6.32, 12.506], [7.143, 3.898, 12.843], [2.634, 2.094, 10.367], [0.621, 7.326, 6.144], [6.186, 5.256, 8.741], [4.48, 2.561, 12.024], [5.407, 9.613, 10.052], [6.614, 9.978, 11.104], [2.228, 7.192, 5.933], [1.79, 5.9, 11.489], [4.264, 2.882, 6.095], [7.805, 0.562, 6.149], [8.265, 0.832, 7.694], [9.756, 1.085, 11.379], [5.146, 2.566, 9.462], [6.264, 5.741, 11.213], [6.435, 10.212, 6.145], [4.238, 3.925, 7.352], [9.483, 6.393, 12.293], [4.31, 6.599, 7.232], [9.103, 7.64, 11.366], [3.308, 7.849, 6.942], [1.448, 3.012, 10.958], [1.211, 7.587, 8.999], [9.75, 1.146, 9.754], [7.058, 3.302, 5.832], [9.814, 8.895, 10.716], [1.311, 6.279, 9.966], [5.545, 3.432, 5.215], [0.199, 7.421, 7.729], [10.134, 10.063, 11.774], [9.532, 6.547, 20.03], [4.292, 1.349, 18.154], [3.993, 3.04, 22.199], [0.111, 3.043, 23.673], [5.758, 8.309, 19.626], [2.895, 6.424, 18.368], [5.408, 4.795, 21.716], [2.879, 4.79, 21.911], [2.553, -0.461, 23.722], [8.77, 6.775, 16.281], [6.656, 1.289, 23.299], [0.351, 4.757, 19.603], [8.13, 4.79, 21.911], [6.657, 8.288, 23.3], [1.51, 6.452, 19.865], [9.517, -0.415, 20.064], [7.07, 1.256, 18.017], [7.802, 6.538, 23.723], [5.362, 3.043, 23.671], [5.406, 1.293, 21.714], [2.948, 2.981, 18.517], [1.408, 8.288, 23.301], [6.814, 3.153, 19.636], [9.498, 2.986, 20.015], [1.407, 4.789, 23.302], [3.994, 6.54, 22.2], [3.067, 9.779, 16.297], [8.666, 6.506, 13.688], [1.407, 1.289, 23.299], [0.112, -0.457, 23.673], [7.681, 9.262, 13.384], [9.245, 3.04, 22.199], [9.244, 6.542, 22.2], [0.111, 6.544, 23.675], [0.157, 1.294, 21.716], [6.122, 7.08, 15.49], [10.238, 8.856, 14.42], [8.364, 6.628, 18.285], [5.689, 4.824, 19.588], [2.88, 8.289, 21.911], [4.354, 4.626, 17.952], [8.337, 2.958, 18.256], [7.803, -0.461, 23.722], [1.542, -0.44, 19.82], [8.262, -0.497, 18.381], [1.807, 1.342, 18.04], [2.552, 6.537, 23.724], [2.879, 1.292, 21.91], [9.426, 4.745, 18.148], [8.129, 8.29, 21.911], [3.011, -0.373, 18.385], [2.553, 3.039, 23.725], [1.532, 3.021, 19.934], [9.243, -0.459, 22.198], [4.28, -0.485, 20.044], [5.702, 1.305, 19.563], [3.676, 6.572, 16.327], [3.992, -0.459, 22.198], [5.361, -0.456, 23.672], [0.158, 4.794, 21.717], [8.13, 1.291, 21.909], [5.361, 6.543, 23.675], [0.48, 8.277, 19.627], [0.158, 8.293, 21.715], [6.822, 6.467, 19.818], [1.813, 4.706, 18.055], [6.658, 4.789, 23.301], [5.408, 8.293, 21.716], [4.254, 6.543, 19.9], [6.848, 5.047, 17.65], [7.803, 3.039, 23.724], [0.384, 1.267, 19.592], [5.119, 3.78, 15.079], [6.813, -0.438, 19.863], [6.287, 0.946, 13.591], [5.38, 5.35, 16.27], [1.99, 8.215, 18.166], [4.599, 8.596, 17.96], [8.442, 8.213, 14.936], [3.885, 7.973, 12.998], [1.321, 9.27, 15.448], [8.398, 3.092, 16.068], [8.309, 1.208, 12.108], [8.667, 4.865, 15.101], [8.221, 1.135, 15.53], [4.269, 3.102, 20.071], [4.6, 8.387, 15.965], [9.659, 8.375, 18.156], [7.987, 9.739, 16.202], [9.56, 1.278, 18.046], [5.685, 2.8, 13.5], [7.146, 8.27, 18.147]]}, "run_times": ["melt and quench of 2 cells with the learned potential PET-MAD, 64 runs (164 atoms): 2,399 to 5,592 s each on 4 vCPUs (AMD EPYC, Intel Xeon).", "r²SCAN relaxation, 123 runs (164 atoms): 128 to 1,615 s each on 16 vCPUs (AMD EPYC, Intel Xeon).", "HSE06 single point, 4 runs (164 atoms): 412 to 1,012 s each on 16 vCPUs (AMD EPYC, Intel Xeon)."]}